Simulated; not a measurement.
{"formula": "BaCr(PO4)2", "space_group": "C2/m", "property": "surface energy and band edges", "of": {"face": "(1 0 0)", "termination": "O, with O at 0.69 Å beneath it as cut"}, "method": {"name": "r²SCAN on a slab, with HSE06 for the band edges that are marked so", "program": "dft", "known_error": "Magnets with a gap are untested, and on ten faces of other crystals ionisation energies were on average 0.8 eV too low in r²SCAN and 0.4 eV off in HSE06, and up to 1.7 and 1.1 too low."}, "notes": ["The slab was started in the crystal's magnetic order, and no other was tried at the face.", "The moments are sizes, for each element's outermost atoms, however deep those lie. Each is within a sphere whose radius is about 0.4 of its atom's shortest bond, so a change in that bond at the face changes the value by that alone.", "The cut isn't flat, but goes round some atoms.", "The cut breaks 5.0 Ba–O (2.77 Å) and 5.0 Cr–O (1.83 Å) bonds per nm², for the two new faces together.", "The slab's atoms weren't shaken in DFT, so any distortion that orders the orbitals at the face may have been missed. In our tests with a U on six faces whose ions have a choice of orbitals, shaking lowered two surface energies, by 12 and 23%.", "The slab is bare and stoichiometric. A learned potential (PET-OMat) chose its cut and starting positions, from which r²SCAN relaxed it, with its middle held. A reconstruction may have been missed.", "The remaining notes are on the crystal's structure and ground state.", "r²SCAN can choose the wrong magnetic order, or give one to a crystal that really has none."], "caution": "Some of these results are doubtful; see the notes after them.", "values": {"surface_energy_J_per_m2": 0.8, "ionisation_energy_eV": 7.23, "electron_affinity_eV": 6.75, "ionisation_energy_hse06_eV": 8.55, "electron_affinity_hse06_eV": 6.41, "gap_at_face_eV": 0.48, "tensile_surface_stress_averaged_over_directions_N_per_m": 2.2, "outer_atoms_move_out_from_slab_middle_A": {"O": -0.73}, "moment_within_spheres_of_topmost_atoms_μB": {"Cr": 1.75}, "their_moment_within_spheres_in_the_crystal_μB": {"Cr": 1.7}}, "structure": {"cell": {"a": 7.972, "b": 5.168, "c": 7.735, "beta": 95.6}, "sites": [["Ba", "2a", 0, 0, 0], ["Cr", "2c", 0, 0, 0.5], ["P", "4i", 0.3726, 0, 0.7007], ["O", "4i", 0.2296, 0, 0.5506], ["O", "4i", 0.3167, 0, 0.8822], ["O", "8j", 0.0195, 0.2556, 0.3206]], "relaxed_in": "r²SCAN", "starting_structure": "a calculated one, made by putting other elements into a structure from the Materials Project or the Crystallography Open Database and relaxing it with the learned potential PET-OMat", "slab": {"atoms": 120, "thickness_A": 19.8, "surface_cell": {"a": 9.29, "b": 9.32, "gamma": 112.5}}}, "ground_state": {"method": "r²SCAN", "program": "dft", "energy_above_hull_meV_per_atom": 0, "magnetic_order": "antiferromagnetic", "kind_of_order_is_decided_in_this_method": false}, "notes_on_the_results": {"notes": ["Relaxing moves O atoms by up to 1.4 Å, so the values are of a face that has rearranged, and may no longer end as it was cut.", "In r²SCAN+U (U = 1 eV on Cr) the crystal has a gap of 0.18 eV. Here it's relaxed and cut without the U, which our slabs keep only for closed shells, or for magnets with a clear gap. The slab's d or f electrons may still have settled in other orbitals than the crystal's, which isn't checked directly.", "The remaining notes are on the crystal's structure and ground state.", "The magnetic order is undecided, since the lowest states are too close to rank with confidence.", "The gap depends on the order: in r²SCAN and on the same k-points, another state, with a net moment of 2.0 μB per formula unit, has no gap.", "In its magnetic order, a distortion strains the crystal by up to 0.2% and shifts atoms by up to 0.01 Å, which is averaged out in the structure that is given.", "Without a U, the gap in r²SCAN of a compound with moments on an open d shell can be several times too narrow."]}, "run_times": {"this_property": ["The learned potential PET-OMat, first guess at the structure, which DFT may not use (24 atoms): 9 s on 4 vCPUs (Intel Xeon).", "The learned potential PET-OMat, screening and relaxations of candidate slabs, 4 runs: from 2.1 min (at most 96 atoms, 1 face) to 10 min (at most 96 atoms, 11 faces) on 16 vCPUs (AMD EPYC), summing to 20 min.", "r²SCAN relaxation in a fixed cell, 6 runs (spin-polarised, cell with vacuum): from 2.6 min (96 atoms, 9 k-points, 6 steps) to 8.8 min (144 atoms, 9 k-points, 7 steps) on 16 vCPUs, summing to 24 min.", "r²SCAN single point, 12 runs (spin-polarised): from 19 s (24 atoms, 108 k-points) to 6.8 min (120 atoms, 16 k-points, cell with vacuum) on 16 vCPUs, summing to 26 min.", "r²SCAN single point with band energies, 5 runs (spin-polarised): from 14 s (24 atoms, 32 k-points, bands at 1 k-point) to 8.1 min (144 atoms, 9 k-points, bands at 14 k-points, cell with vacuum) on 16 vCPUs (Intel Xeon), summing to 22 min.", "HSE06 single point with band energies (24 atoms, 32 k-points, bands at 3 k-points, spin-polarised): 1.7 min on 16 vCPUs (Intel Xeon).", "HSE06 single point, 3 runs (4 k-points, spin-polarised, cell with vacuum): from 5.6 min (72 atoms) to 24 min (96 atoms) on 16 vCPUs (Intel Xeon), summing to 47 min.", "Together these used 38 vCPU-hours.", "These runs were for 3 cuts of its faces together."]}}